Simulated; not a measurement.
{"formula": "NaFe2Mo2O8(OH)·H2O", "space_group": "Cm", "property": "magnetic ordering temperature, exchange couplings and magnons", "method": {"name": "r²SCAN+U (U = 2.5 eV on Fe and 2.7 eV on Mo) fit to collinear orders' energies, with a classical Monte Carlo", "program": "The DFT code and UppASD 6.0.2", "known_error": "On oxides and fluorides with a U it was mostly too low, and came within a quarter of the measured ordering temperature for 7 of 9 in our first test but only 1 of 11 in a second, where it gave 0.1 to 2 times the measured one, and it was far too high for a ferromagnetic iodide."}, "notes": ["These values belong to the calculated collinear order, which may well not be the real one, and another order would have others.", "The couplings are from the energies of collinear orders, with the relaxed crystal held. 15 runs were made, in cells of up to 36 atoms. The k-meshes have 24 to 48 points.", "The model leaves out anisotropy, which can hold a collinear order against a small gain.", "The Curie–Weiss temperature is much rougher than an ordering temperature, and can have the wrong sign where couplings compete.", "A coupling's neighbours are the number of such pairs that an atom of its first site has, on average.", "With the same couplings, quantum spins S would have mean-field and Curie–Weiss temperatures (S + 1)/S times as large as these classical ones.", "With a U the couplings and magnons may still be too strong. Classical spins order too low, which can hide that in the temperature.", "The remaining notes are on the crystal's structure and ground state.", "In our tests on oxides, the gap in r²SCAN with a U missed measured ones by 0.5 eV on average, and was about as often too wide as too narrow.", "r²SCAN+U can choose the wrong magnetic order, or give one to a crystal that really has none."], "caution": "Some of these results are doubtful; see the notes after them.", "structure": {"cell": {"a": 9.506, "b": 6.414, "c": 7.614, "beta": 116.42}, "sites": [["Na", "2a", -0.0009, 0, -0.0017], ["Fe", "4b", 0.2458, 0.2441, 0.503], ["Mo", "2a", 0.4167, 0, 0.2091], ["Mo", "2a", 0.5819, 0, 0.7907], ["O", "2a", 0.1435, 0, 0.5773], ["O", "2a", 0.2584, 0, 0.9779], ["O", "2a", 0.3345, 0, 0.3829], ["O", "2a", 0.6707, 0, 0.6237], ["O", "2a", 0.7368, 0, 0.0256], ["O", "2a", 0.8477, 0, 0.4127], ["O", "4b", 0.0345, 0.2757, 0.2373], ["O", "4b", 0.4642, 0.2247, 0.7592], ["H", "2a", 0.1758, 0, 0.7185], ["H", "2a", 0.8112, 0, 0.2686], ["H", "2a", 0.9706, 0, 0.4795]], "relaxed_in": "r²SCAN+U (U = 2.5 eV on Fe and 2.7 eV on Mo)", "starting_structure": "a calculated one from the Materials Project"}, "values": {"neel_temperature_K": null, "mean_field_temperature_K": null, "curie_weiss_temperature_K": -23, "model_keeps_the_order": false, "magnon_bandwidth_meV": null, "mean_spins_with_what_they_induce_μB": {"Fe": 4.0}, "chief_couplings": [{"pair": "Fe–Fe", "distance_Å": 3.13, "neighbours": 1, "spins": "opposed", "J_meV": -2.33}, {"pair": "Fe–Fe", "distance_Å": 3.28, "neighbours": 1, "spins": "opposed", "J_meV": 1.39}, {"pair": "Fe–Fe", "distance_Å": 4.75, "neighbours": 2, "spins": "opposed", "J_meV": -1.91}, {"pair": "Fe–Fe", "distance_Å": 5.73, "neighbours": 2, "spins": "parallel", "J_meV": -0.4}, {"pair": "Fe–Fe", "distance_Å": 5.73, "neighbours": 2, "spins": "parallel", "J_meV": -0.06}, {"pair": "Fe–Fe", "distance_Å": 6.41, "neighbours": 2, "spins": "parallel", "J_meV": -0.09}]}, "ground_state": {"method": "r²SCAN+U", "program": "dft", "energy_above_hull_meV_per_atom": 14, "magnetic_order": "antiferromagnetic"}, "notes_on_the_results": {"notes": ["They are fitted to E = −Σ J e·e over pairs of unit vectors, so a positive J favours parallel spins. There are 7 couplings, out to 7.0 Å, which take in those of longer bonds. Of the couplings, 1 is too small to tell from none, and taken as none. The fit misses the energies by 0.03 meV per spin, where those energies span 4.9 meV per spin. One of the orders lies 0.14 meV per spin below the calculated order.", "All of one atom's couplings add up to: Fe +3.66 meV. In such a sum each counts as positive where it favours this order. In the model, parallel spins lie 4.8 meV per spin above this order, with the structure held.", "Cooled in UppASD, the model ends in a spiral or canted state, 0.93 meV per spin below this order. That gain is 33.6% of the cooled state's energy. In that state the Fe–Fe pairs at 3.28 Å that are opposed in this order have a mean cosine of +0.70, and the Fe–Fe pairs at 4.75 Å that are opposed in this order have a mean cosine of −0.72.", "In a classical Monte Carlo (UppASD) the cooled state orders at 6.3 K, against 21 K in mean field. Since that state isn't the collinear order that was calculated, neither of its temperatures is given as a value. In one direction its order has next to no stiffness, since its layers or chains are hardly coupled or since couplings cancel, and a lone layer or chain of such spins never quite orders. So the Monte Carlo's figure is only an estimate: the temperature at which the order spreads across the finite sample that was simulated, or across one of its layers. Whether and where the real crystal orders would depend on its anisotropy and on quantum fluctuations, which are left out."]}, "run_times": {"this_property": ["r²SCAN+U single point, 14 runs (spin-polarised): from 15 s (18 atoms, 48 k-points) to 66 s (36 atoms, 30 k-points) on 16 vCPUs (Intel Xeon), summing to 10 min.", "r²SCAN+U single point (18 atoms, 48 k-points, spin-polarised): 58 s on 4 vCPUs (Intel Xeon).", "UppASD, classical Heisenberg Monte Carlo temperature scan with the model's ground state (2 spins and 10 couplings per cell, supercells of some thousands of spins): 65 s on 16 vCPUs (AMD EPYC).", "Together these used 3.0 vCPU-hours."]}}